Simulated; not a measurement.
{"formula": "MoO3", "space_group": "Pna2_1", "property": "effective masses", "method": {"name": "r²SCAN without spin–orbit coupling or phonons, as the bare bands' conductivity masses, averaged over each edge's carriers at 300 K", "program": "The DFT code and BoltzTraP2 26.3.1", "known_error": "We have no test on bands as narrow as its holes', whose masses depend strongly on the functional, and whose real carriers often hop as small polarons, while in our tests the electrons' masses of 12 semiconductors were 8% off HSE06's."}, "notes": ["A carrier's mass is the harmonic mean over directions.", "The distance to the next band is the least at one k-point, among the states within 0.1 eV of the edge.", "Coordinates of k are in the reciprocal axes of the conventional cell.", "The remaining notes are on the crystal's structure and ground state.", "The gap in r²SCAN is typically 20 to 30% too narrow, by our tests."], "values": {"electron_mass_mₑ": 0.73, "electron_masses_by_direction_mₑ": {"along c": 0.39, "along a": 1.2, "along b": 1.3}, "electron_density_of_states_mass_mₑ": 1.3, "effective_density_of_conduction_states_at_300_K_per_cm3": 3.9e+19, "conduction_bottom_at": "near k = (0.5, 0.5, 0.13)", "distance_to_the_next_conduction_band_eV": 0.0, "hole_mass_mₑ": 3.3, "hole_masses_by_direction_mₑ": {"along a": 2.9, "along b": 2.9, "along c": 4.9}, "hole_density_of_states_mass_mₑ": 6.8, "effective_density_of_valence_states_at_300_K_per_cm3": 4.4e+20, "valence_top_at": "Γ", "distance_to_the_next_valence_band_eV": 0.0}, "structure": {"cell": {"a": 5.587, "b": 5.423, "c": 7.164}, "sites": [["Mo", "4a", 0.0834, 0.006, 0], ["O", "4a", 0.0083, 0.9309, 0.2479], ["O", "4a", 0.1987, 0.2867, 0.4594], ["O", "4a", 0.2512, 0.7711, 0.5362]], "relaxed_in": "r²SCAN", "starting_structure": "a calculated one from the Alexandria database"}, "ground_state": {"method": "r²SCAN", "program": "dft", "energy_above_hull_meV_per_atom": 0, "magnetic_order": "none"}, "run_times": {"this_property": ["r²SCAN single point with band energies, 2 runs (16 atoms, 48 k-points): 10 s (bands at 2 k-points) and 22 s (bands at 54 k-points) on 4 vCPUs (AMD EPYC).", "r²SCAN single point with band energies, 5 runs (16 atoms, 48 k-points): from 14 s (bands at 255 k-points) to 19 s (bands at 320 k-points) on 16 vCPUs (AMD EPYC), summing to 85 s.", "BoltzTraP2, band interpolation and Boltzmann transport (16 atoms, 8 bands, 806 irreducible k-points): 25 s on 4 vCPUs (AMD EPYC).", "Together these used 26 vCPU-minutes."]}}